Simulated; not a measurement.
{"step": "Si–H → H in one of that atom's back bonds", "site": "a dangling bond on Si, backed by two Si and one Ge (a model of the Pb1 centre)", "place": "1.0 Å into the Si₀.₇₅Ge₀.₂₅ from interface 1, strained Si₀.₇₅Ge₀.₂₅(001) under SiO₂", "stack": "SiO₂ on strained Si₀.₇₅Ge₀.₂₅(001)", "series": ["H that leaves one passivated site, to end in a back bond (at H109, a dangling bond on Si, backed by two Si and one Ge (a model of the Pb1 centre)) in a stack of SiO₂ on strained Si₀.₇₅Ge₀.₂₅(001), by the charge", "the step X–H → H in one of that atom's back bonds (X is the site's own atom), at the dangling bonds in a stack of SiO₂ on strained Si₀.₇₅Ge₀.₂₅(001)", "X–H → H in one of that atom's back bonds (X is the site's own atom), at the dangling bond that H109 leaves in a stack of SiO₂ on Si(001) (model 3), and in stacks of the same bonding, by the channel's share of Ge"], "model": "The clean cell has 208 atoms and is 10.9 × 10.9 Å in the plane. It repeats 18 Å of Si₀.₇₅Ge₀.₂₅ and 12 Å of amorphous SiO₂, with no vacuum. In the plane the Si₀.₇₅Ge₀.₂₅ has r²SCAN's lattice constant of Si (a = 5.444 Å). The alloy is ordered, but its atoms that bond to the film's anions are all Si, and so are those that bear H. Its band edges are those of a 16-atom cell of another order, which in r²SCAN lay within 0.06 eV (about 10% of the gap) of the mean of six random 64-atom ones. The film is one small, fully bonded network of about 2.2 g/cm³, which stands in for the glass. The channel's atoms with one, two and three bonds to O number 2, 5 and 2 at interface 1, and 2, 5 and 0 at interface 2. The cell has the bonds of a model of SiO₂ on Si(001). That is one of 48 networks that were annealed by switching bonds under a model of springs, with six H atoms on chosen sorts of site. The learned potential PET-MAD relaxed the lowest, and r²SCAN chose among eight for a low energy, a clean gap, a small field in the channel and a usual density. The cell was aged until 47 anneals and pushes with PET-MAD proposed nothing that r²SCAN put 0.01 eV lower. r²SCAN then relaxed its atoms and its period. A real interface has many local structures, and this is only one. The disorder of so small a cell leaves a built-in field of about 0.5 V/nm in the film, in HSE06, which shifts its levels with depth. The alloy's order has two planes of pure Si and two of half Ge in turn, which a trend with depth will follow. The three planes beside interface 2 have no Ge.", "method": "Plane-wave PAW DFT in our DFT code, with waves that fade out about a cutoff of 510 eV and end at 561, the one k-point (¼, ¼, ¼) and 0.01 eV of Gaussian smearing. A model of springs sketched routes for this step, with its possible partners and the sides from which they meet. PET-MAD and another learned potential followed those, and proposed 4 routes. The meta-GGA r²SCAN took a single point at each one's top, and relaxed the ends of each, with all atoms free in a fixed lattice. It ran a climbing-image nudged elastic band of five inner images on 1 of them. The screened hybrid HSE06 then relaxed that route's ends and band again. The values in the double range-separated hybrid HISS are single points on HSE06's structures. The values in the GGA RPBE are single points on r²SCAN's structures. The periodic images of each stage's fitted dipole are removed by this study's own model of layered dielectrics. Every functional's start, top and end were solved with a search for lower electronic states. This is one step at one site of one model, and another mechanism can be lower. The energies have no vibrations, tunnelling or temperature.", "known_errors": "Against 10 measured activation energies of H₂'s reaction with dangling bonds and of the H's loss, with zero-point terms, HSE06 was 0.35 eV off on average (16% of their size). That missed our marks, but beat predicting no change between like cases. The others' mean misses were: HISS 0.36 eV (17%), r²SCAN 0.39 eV (18%). At the Si and Ge of a channel, its barriers counted from H₂ in the gas were on average 0.33 eV too low (21%), and its energies to free an H atom 0.48 eV too high (18%). Some of the measured barriers count from H₂ dissolved in the oxide, which could move that first error by 0.1 eV (6%) either way. Those are all in Si, SiGe, SiC or SiO₂, and no other material's, passivant's or step's energy was checked. In 162 cases drawn at random, a wider search from another seed found a top over 0.1 eV lower in r²SCAN for 11, by up to 1.05 eV (65% of its barrier). In 124 cases, VASP's r²SCAN barrier on the same structures differed by 0.01 eV on average (0.9%).", "conventions": "The reaction energy is the end's less the start's. Each is this route's own local minimum, with the reactants or the products side by side, and their lowest form can lie well under it. Atoms keep their numbers in the clean stack, but for added ones and the site's own H, which follow those, and z runs across the layers. Each near atom is given in one periodic image, so a bond may cross the cell's edge. An IAO charge is an atom's charge in our DFT code's intrinsic atomic orbitals.", "bonds_in_HSE06": {"broken": ["Si97–Si102"], "formed": ["Si97–H209"]}, "barrier_eV": {"HSE06": 1.95, "HISS": 2.12, "r²SCAN": 1.92, "RPBE": 1.8}, "reverse_barrier_eV": {"HSE06": 0.06, "HISS": 0.12, "r²SCAN": 0.05, "RPBE": 0.03}, "reaction_energy_eV": {"HSE06": 1.89, "HISS": 2.0, "r²SCAN": 1.86, "RPBE": 1.77}, "agreement_of_the_functionals": {"spread_of_the_barrier": "0.32 eV, or 16% of HSE06's barrier", "all_give_the_reaction_energy_one_sign": true}, "paths": {"HSE06": {"distance_along_it_angstrom": [0.0, 0.36, 0.72, 1.06, 1.46, 1.85, 2.53], "uncorrected_energy_eV": [0.0, 0.05, 0.31, 0.85, 1.67, 1.95, 1.89], "lengths_angstrom": {"Si97–Si102": [2.33, 2.31, 2.29, 2.34, 2.57, 2.86, 3.16], "Si97–H209": [2.99, 2.83, 2.53, 2.2, 1.89, 1.67, 1.55]}}, "r²SCAN": {"distance_along_it_angstrom": [0.0, 0.43, 0.86, 1.36, 1.85, 2.24, 2.57], "uncorrected_energy_eV": [0.0, 0.09, 0.52, 1.52, 1.92, 1.87, 1.87], "lengths_angstrom": {"Si97–Si102": [2.33, 2.31, 2.3, 2.54, 2.89, 3.1, 3.16], "Si97–H209": [2.99, 2.76, 2.37, 1.94, 1.67, 1.57, 1.56]}}}, "hydrogen's_vibrations_in_r²SCAN": {"moving_atoms_with_all_others_held": ["H209"], "harmonic_modes_per_cm": {"start": [601, 661, 2255], "top": [644, 774, 1804], "end": [697, 771, 1911]}, "note": "The top's unstable mode needs atoms that are held here, so it isn't among these, and the top's zero-point term keeps a mode too many.", "zero_point_energy_to_add_eV": {"barrier": {"H": -0.018, "D": -0.013}, "reverse_barrier": {"H": -0.01, "D": -0.007}, "reaction_energy": {"H": -0.009, "D": -0.006}}}, "rates": {"about": "Estimates as (kT/h) exp(−barrier/kT), with any zero-point term above, and with no entropy or tunnelling. They are for atoms that already lie as at that end, so the supply of a reactant isn't in them. A barrier under 0.15 eV has none, nor has a path with no top between its ends, or an end that is held or that lies over a dip. The isotope ratio is from the harmonic partition functions of the modes above. An error of 0.1 eV is a factor of 18 at 125 °C, and of 6 at 400 °C.", "forward at 125 °C": {"log10_per_second": {"HSE06": -11.5, "HISS": -13.7, "r²SCAN": -11.2, "RPBE": -9.6}, "spread_in_decades": 4.1, "rate_over_that_with_D_for_every_moving_H": 1.2}, "forward at 400 °C": {"log10_per_second": {"HSE06": -1.3, "HISS": -2.6, "r²SCAN": -1.1, "RPBE": -0.2}, "spread_in_decades": 2.4, "rate_over_that_with_D_for_every_moving_H": 1.1}}, "electrons_in_HSE06": {"gap of Si₀.₇₅Ge₀.₂₅, eV": 0.91, "start": {"iao_charges": {"H209": -0.06, "Si102": 0.02, "Si97": 1.44}}, "top": {"iao_charges": {"H209": -0.1, "Si102": -0.06, "Si97": 1.6}, "localised orbitals over the valence edge of Si₀.₇₅Ge₀.₂₅": [{"eV": -0.54, "spin": "both", "filling": 1.0, "largest_shares": {"Si102": 0.18, "Ge91": 0.04, "H209": 0.04, "Si81": 0.04}}]}, "end": {"iao_charges": {"H209": -0.18, "Si102": 0.01, "Si97": 1.67}, "localised orbitals over the valence edge of Si₀.₇₅Ge₀.₂₅": [{"eV": -0.5, "spin": "both", "filling": 1.0, "largest_shares": {"Si102": 0.22, "Ge91": 0.06, "Si94": 0.06, "Si81": 0.04}}]}}, "ends_in_HSE06": {"start": [{"atom": "H209", "bonds_angstrom": {"Si102": 1.473}}, {"atom": "Si102", "bonds_angstrom": {"H209": 1.473, "Si97": 2.332, "Si94": 2.335, "Ge91": 2.365}, "bond_angles_degrees": [101.4, 109.0, 109.3, 111.2, 112.5, 112.9]}, {"atom": "Si97", "bonds_angstrom": {"O197": 1.616, "O107": 1.618, "O108": 1.627, "Si102": 2.332}, "bond_angles_degrees": [96.4, 106.4, 107.0, 112.4, 116.8, 117.9]}], "end": [{"atom": "H209", "bonds_angstrom": {"Si97": 1.55, "Si102": 1.708}, "bond_angles_degrees": [152.0]}, {"atom": "Si102", "bonds_angstrom": {"H209": 1.708, "Si94": 2.35, "Ge91": 2.378}, "bond_angles_degrees": [91.2, 100.6, 107.4]}, {"atom": "Si97", "bonds_angstrom": {"H209": 1.55, "O107": 1.583, "O197": 1.595, "O108": 1.601}, "bond_angles_degrees": [99.2, 100.0, 106.9, 110.8, 117.9, 123.3]}]}, "near_atoms_in_HSE06_angstrom": {"start": {"H209": [-0.93, 0.65, 0.29], "Si102": [-0.49, 0.27, -1.06], "Si97": [1.13, -1.34, -0.57], "O197": [0.63, -2.1, 0.77], "O108": [2.64, -0.73, -0.58], "O107": [1.39, -2.48, -1.69], "O177": [1.0, -0.72, 2.9], "Ge91": [0.53, 2.06, -2.22], "Si138": [0.36, -2.08, 2.35], "Si94": [-2.18, -0.71, -2.34], "O152": [-3.01, 1.13, 1.14], "O191": [-0.97, 3.07, 1.18], "Si125": [-2.55, 2.67, 1.37], "Si90": [3.35, -0.38, -2.08], "O171": [-3.75, -1.33, 0.42], "Si101": [-3.26, -2.19, -0.88], "Si81": [1.89, 0.7, -3.62], "Si89": [0.34, -3.49, -2.43], "Si123": [-4.24, 0.06, 1.08], "Si86": [-0.94, -2.07, -3.77], "H106": [3.36, -3.71, -0.23], "Si88": [-0.92, 3.45, -3.52], "Si85": [-3.58, 0.78, -3.52]}, "top, those over 0.1 Å from the start": {"H209": [0.0, 0.0, 0.0], "Si102": [-0.95, 0.79, -0.99], "Si97": [1.02, -1.23, -0.52], "O108": [2.49, -0.59, -0.59], "O107": [1.14, -2.21, -1.77], "O152": [-3.02, 1.1, 1.26]}, "end, those over 0.1 Å from the start": {"H209": [0.23, -0.15, -0.33], "Si102": [-1.02, 0.84, -0.95], "Si97": [1.2, -1.35, -0.44], "O197": [0.69, -2.2, 0.82], "O107": [1.16, -2.22, -1.76], "O152": [-3.05, 1.12, 1.3], "O191": [-0.95, 3.12, 1.27]}}, "other_routes_in_r²SCAN": ["Its end relaxed to the start's bonds, or most of the way.", "Its end relaxed to the start's bonds, or most of the way."], "run_times": ["r²SCAN relaxation in our DFT code (208 atoms): 37 s on 16 vCPUs (AMD EPYC).", "r²SCAN single point with a search for lower states in our DFT code, 4 runs (208 atoms): 83 to 458 s each on 16 vCPUs (AMD EPYC, Intel Xeon).", "sketches of the reaction's routes from a model of springs: 4 s on 2 vCPUs (AMD EPYC).", "searches for saddles and their ends with a learned potential, and not DFT (208 atoms): 11 s on one shared H100.", "r²SCAN single point in our DFT code, 4 runs (208 atoms): 31 to 86 s each on 16 vCPUs (AMD EPYC, Intel Xeon).", "r²SCAN relaxation of a reaction's end in our DFT code, 7 runs (208 atoms): 50 to 258 s each on 16 vCPUs (AMD EPYC, Intel Xeon).", "search of the reaction's routes with the learned potential PET-MAD (208 atoms): 579 s on 16 vCPUs (AMD EPYC).", "r²SCAN elastic band in our DFT code (208 atoms): 583 s on 16 vCPUs (AMD EPYC).", "HSE06 relaxation in our DFT code (208 atoms): 221 s on 16 vCPUs (AMD EPYC).", "HSE06 single point with a search for lower states in our DFT code (208 atoms): 34 s on one H100.", "HSE06 relaxation of a reaction's end in our DFT code, 2 runs (208 atoms): 184 to 379 s each on 16 vCPUs (AMD EPYC, Intel Xeon 6975P-C).", "HSE06 elastic band in our DFT code (208 atoms): 1,289 s on 32 vCPUs (AMD EPYC).", "HSE06 single point with a search for lower states in our DFT code, 3 runs (208 atoms): 444 to 574 s each on 32 vCPUs (AMD EPYC, Intel Xeon).", "HISS single point with a search for lower states in our DFT code, 3 runs (208 atoms): 815 to 1,404 s each on 32 vCPUs (AMD EPYC 9755, Intel Xeon).", "HISS single point with a search for lower states in our DFT code (208 atoms): 58 s on one H200.", "RPBE single point with a search for lower states in our DFT code, 4 runs (208 atoms): 51 to 101 s each on 16 vCPUs (AMD EPYC, Intel Xeon).", "r²SCAN displacements of hydrogen in our DFT code, 3 runs (208 atoms): 167 to 276 s each on 16 vCPUs (Intel Xeon)."]}